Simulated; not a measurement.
{"formula": "Co2PdSe4", "space_group": "C2/m", "property": "Bader charges", "method": {"name": "r²SCAN, with Bader's analysis of the density", "program": "our DFT code", "known_error": "In our tests on over 100 crystals, our DFT code's and VASP's mean charges of an element differed by 0.01 e in the median, and by about 0.3 e at most, in perchlorates, where our DFT code's match a calculation with all the electrons."}, "notes": ["A Bader charge is not an oxidation state: in a salt it's usually smaller, and in an alloy it also counts how the atoms share the space.", "Our own script averages the atoms' charges, and gives any maximum of the density on a bond between two like atoms of a non-metal or metalloid to those atoms.", "Electrons between the atoms, as in an electride, count as an atom's unless the density has a maximum there."], "caution": "The crystal's structure or ground state is in some doubt; see the notes after the results.", "structure": {"cell": {"a": 12.763, "b": 3.562, "c": 6.139, "beta": 117.26}, "sites": [["Co", "4i", 0.2594, 0, 0.2766], ["Pd", "2a", 0, 0, 0], ["Se", "4i", 0.1347, 0, 0.469], ["Se", "4i", 0.3525, 0, 0.0116]], "relaxed_in": "r²SCAN", "starting_structure": "a calculated one from the Alexandria database"}, "values": {"mean_charges_e": {"Co": 0.57, "Pd": 0.25, "Se": -0.35}, "mean_basin_volumes_Å3": {"Co": 10.3, "Pd": 16.4, "Se": 21.8}}, "ground_state": {"method": "r²SCAN", "program": "our DFT code", "energy_above_hull_meV_per_atom": 52, "magnetic_order": "none"}, "notes_on_the_results": {"notes": ["The remaining notes are on the crystal's structure and ground state.", "Another structure of this formula, one from Alexandria in space group Fd-3m, lies 44 meV per atom below the crystal."]}, "run_times": {"this_property": ["Our DFT code, r²SCAN single point with Bader charges (7 atoms, 768 k-points): 29 s on 16 vCPUs (Intel Xeon)."]}}